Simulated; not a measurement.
{"formula": "Rb2NaHgF6", "space_group": "I4/m", "property": "relaxed structure and formation energy", "method": {"name": "r²SCAN", "program": "dft", "known_error": "On oxides and halides in our tests, it missed measured formation enthalpies by 0.07 eV per atom and volumes by 1% on average. Its competing phases and elements may have used any of our builds. Put on one zero, their energies agreed within 0.13 meV per atom in nine of ten, but about one magnetic run in fifty ended in another state."}, "notes": ["The values with spin–orbit coupling rest on a further run, with no atom moved and the spins started along c. All the others leave it out.", "The hull is built from a list of measured and predicted phases of these elements, in the same method. Most of those were relaxed by a learned potential and then loosely by DFT, which in a few left the potential's cell as it was.", "A label such as F1 counts that element's sites, in the structure's order.", "The formation energy is relative to bcc Rb, bcc Na, solid Hg and F₂ molecules.", "r²SCAN can choose the wrong magnetic order, or give one to a crystal that really has none."], "caution": "Some of these results are doubtful; see the notes after them.", "values": {"formation_energy_eV_per_atom": -2.353, "energy_above_hull_meV_per_atom": 0, "cohesive_energy_eV_per_atom": 3.18, "band_gap_eV": 0.25, "gap_is_direct": false, "least_direct_gap_eV": 0.32, "density_g_per_cm3": 5.0, "volume_Å3_per_atom": 16.88, "magnetic_order": "ferromagnetic", "kind_of_order_is_decided_in_this_method": false, "net_moment_μB_per_formula_unit": 1.0, "formation_energy_with_spin_orbit_eV_per_atom": -2.358, "band_gap_with_spin_orbit_eV": 0.28, "dimensions_of_bonding": 3, "is_polar": false, "nearest_neighbours_Å": {"Hg–F": 2.09, "Na–F": 2.23, "Rb–F": 2.95}, "neighbours": {"Rb": "12 F (4 at 2.95, 4 at 3.04 and 4 at 3.35 Å) [RbF₁₂ cuboctahedron]", "Na": "6 F (2 at 2.23 and 4 at 2.24 Å) [NaF₆ octahedron]", "Hg": "6 F (4 at 2.09 and 2 at 2.35 Å)", "F1": "1 Na at 2.23 Å, 1 Hg at 2.35 Å and 4 Rb at 3.04 Å", "F2": "1 Hg at 2.09 Å, 1 Na at 2.24 Å and 4 Rb (2 at 2.95 and 2 at 3.35 Å)"}, "shortest_distances_of_other_pairs_Å": {"Rb–Na": 3.8, "Rb–Hg": 3.8}, "lowest_mixture_of_other_formulas": [{"formula": "Rb3NaHg2F9", "space_group": "P-3m1", "share_of_atoms": 0.5, "formation_energy_eV_per_atom": -2.297, "structure_is_from": "Alexandria"}, {"formula": "Rb2HgF6", "space_group": "P-3m1", "share_of_atoms": 0.3, "formation_energy_eV_per_atom": -2.011, "structure_is_from": "OQMD"}, {"formula": "NaF", "space_group": "Fm-3m", "share_of_atoms": 0.133, "formation_energy_eV_per_atom": -2.951, "structure_is_from": "the Materials Project"}, {"formula": "RbF", "space_group": "Fm-3m", "share_of_atoms": 0.067, "formation_energy_eV_per_atom": -2.87, "structure_is_from": "the Materials Project"}], "energy_above_that_mixture_meV_per_atom": -16}, "structure": {"cell": {"a": 6.069, "c": 9.163}, "sites": [["Rb", "4d", 0, 0.5, 0.25], ["Na", "2a", 0, 0, 0], ["Hg", "2b", 0, 0, 0.5], ["F", "4e", 0, 0, 0.2438], ["F", "8h", 0.2249, 0.2935, 0]], "relaxed_in": "r²SCAN", "before_relaxation": {"source": "a calculated one from the Open Quantum Materials Database", "space_group": "I4/m", "cell": {"a": 6.027, "c": 8.848}, "sites": [["Rb", "4d", 0, 0.5, 0.25], ["Na", "2a", 0, 0, 0], ["Hg", "2b", 0, 0, 0.5], ["F", "4e", 0, 0, 0.2486], ["F", "8h", 0.2054, 0.2965, 0]]}}, "notes_on_the_results": {"notes": ["DFT reaches this structure both by itself and after a learned potential has taken the relaxation's first steps. No distortion of lower symmetry was looked for, except any that an order of spins or orbitals brings, so the crystal may be unstable against one.", "Through its 6 F, Na shares corners with 6 Hg. Through its 6 F, Hg shares corners with 6 Na. That count leaves out Rb.", "Another structure of this formula, one from Alexandria in space group Fm-3m, lies 7 meV per atom above the crystal.", "The magnetic order is undecided, since the lowest states are too close to rank with confidence.", "The gap depends on the order: in r²SCAN and on the same k-points, another state, with opposed spins and no net moment, has a gap that is 0.18 eV wider.", "The band gap is indirect, from Γ to the zone-boundary point k = (0.5, 0.5, 0.5). Both edges of the gap belong to the minority spin. The least direct gap within one spin lies at the zone-boundary point k = (0.5, 0.5, 0.5). Here k is in the reciprocal axes of the conventional cell.", "Spin–orbit coupling changes the gap by at most a third, and on average narrows the direct gaps by under a third of the least one, so the bands are taken not to be inverted by it.", "In r²SCAN, a gap as narrow as this crystal's is often half the real one, or less."]}, "run_times": {"relaxation_and_ground_state": ["The learned potential PET-MAD, first guess at the structure, which DFT may not use (10 atoms): 13 s on 4 vCPUs (Intel Xeon).", "r²SCAN single point, 9 runs: from 7 s (10 atoms, 4×4×4 k-mesh, spin-polarised) to 23 s (10 atoms, 6×6×6 k-mesh, spin-polarised) on 4 vCPUs (Intel Xeon), summing to 2.0 min.", "r²SCAN single point, 3 runs (20 atoms, spin-polarised): from 5 s (64 k-points, light settings) to 22 s (108 k-points) on 16 vCPUs, summing to 40 s.", "r²SCAN relaxation, 2 runs (10 atoms, spin-polarised): 11 s (5×5×5 k-mesh, 7 steps) and 20 s (6×6×6 k-mesh, 9 steps) on 16 vCPUs (Intel Xeon).", "r²SCAN single point with band energies, 2 runs (10 atoms, 6×6×6 k-mesh, spin-polarised): 6 s (bands at 129 k-points) and 12 s (bands at 23 k-points) on 16 vCPUs.", "r²SCAN single point with band energies (10 atoms, 4×4×4 k-mesh, bands at 13 k-points, spin-polarised): 8 s on 4 vCPUs (Intel Xeon).", "r²SCAN+SOC single point with band energies, 2 runs (10 atoms, 4×4×4 k-mesh): 12 s (with a search for the band edges over many further k-points) and 15 s (bands at 13 k-points) on 16 vCPUs (Intel Xeon).", "Together these used 40 vCPU-minutes."]}}